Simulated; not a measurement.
{"formula": "Sr2ZnPdO5", "space_group": "Cmc2_1", "property": "self-trapping of a carrier as a small polaron", "of": {"carrier": "electron"}, "method": {"name": "r²SCAN supercell at one k-point, searched from several distortions in PBEsol, with the carrier's self-interaction avoided by taking its energy from an orbital of the distorted, neutral cell and its forces from a run with a twentieth of it, and corrected for the cell's size", "program": "VASP 6.6.1, with our DFT code for the permittivities, and pydefect 0.10.1 for the correction", "known_error": "In 34 cases in oxides and halides, of which only three were free holes, it agreed with measurement on whether a carrier traps itself."}, "notes": ["The remaining notes are on the crystal's structure and ground state.", "The gap of an oxide of Zn, Cd, In or tetravalent Sn in r²SCAN is often half the real one."], "caution": "Some of these results are doubtful; see the notes after them.", "values": {"trapping_energy_eV": null}, "structure": {"cell": {"a": 3.28, "b": 14.184, "c": 10.296}, "sites": [["Sr", "4a", 0, 0.0998, 0], ["Sr", "4a", 0, 0.1297, 0.3717], ["Zn", "4a", 0, 0.4496, 0.2193], ["Pd", "4a", 0, 0.2174, 0.6521], ["O", "4a", 0, 0.0723, 0.6232], ["O", "4a", 0, 0.2745, 0.0289], ["O", "4a", 0, 0.2989, 0.2735], ["O", "4a", 0, 0.358, 0.678], ["O", "4a", 0, 0.4989, 0.3881]], "relaxed_in": "r²SCAN", "starting_structure": "a calculated one from the Alexandria database"}, "ground_state": {"method": "r²SCAN", "program": "our DFT code", "energy_above_hull_meV_per_atom": 63, "magnetic_order": "none"}, "notes_on_the_results": {"notes": ["The supercell has 90 atoms, and its images lie 10.3 Å apart. In that cell, at one mean-value k-point, away from Γ, VASP relaxed two starting distortions with PBEsol, and then with r²SCAN the two lowest that stayed localised. In r²SCAN, at that k-point, the undistorted cell's lowest empty orbital is 54% on Pd and 44% on O, counting only what lies within spheres about the atoms, which would miss much of it if it is s-like. The electron's level is the energy of the lowest empty orbital of the distorted, neutral cell.", "Self-trapping energy: not settled, since from one starting structure its level reached the other band edge, which a semilocal gap puts too near, and the method can't follow it there.", "In the lowest localised structure that was reached in r²SCAN, by a relaxation that didn't finish, the electron gains 0.32 eV over a free one at the conduction-band bottom, and its level lies 0.86 eV below that edge. That energy includes anything that the crystal would gain by the same distortion without the electron. These numbers, and the structure below, are only for information and may be wrong.", "44% of its orbital is on one Pd, with 42% in all on four O nearby. The Pd's 6 bonds to O, of 2.02 to 2.08 Å, lengthen by between 0.00 and 0.15 Å.", "These energies already include pydefect's correction for the cell's small size, mostly for the ions' polarisation beyond it. It lowers the electron's energy by 0.19 eV and deepens its level by 0.37 eV, but those parts depend on the supercell. The correction uses a high-frequency permittivity of 4.3 to 7.2 by axis, and a static permittivity of 12.5 to 17.6 by axis."]}, "run_times": {"this_property": ["Our DFT code, r²SCAN single point (18 atoms, 81 k-points): 49 s on 4 vCPUs (Intel Xeon).", "Our DFT code, r²SCAN DFPT Γ-point phonons, permittivity and Born charges with their ground state (18 atoms, 120 k-points, further k-points of its own for the field's response): 76 s on 16 vCPUs (AMD EPYC).", "pydefect, finite-size charge corrections, 4 runs: 2 to 3 s each on 4 vCPUs, summing to 11 s."]}}